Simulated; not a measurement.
{"formula": "PdAu14Sn", "space_group": "Amm2", "property": "Mössbauer parameters", "of": {"nucleus": "119Sn"}, "method": {"name": "r²SCAN", "program": "dft", "known_error": "In our tests its isomer shifts missed 27 measured ones by 0.12 mm/s on average, and its splittings were typically a quarter off, and too large for tin(II)."}, "notes": ["The parameters are for atoms at rest. Velocities are for the γ ray of 23.87 keV. The splitting has the sign of eQVzz, for the excited level's tabulated quadrupole moment Q of −132 mb (Stone, IAEA, INDC(NDS)-0833, 2021).", "The isomer shift is against CaSnO₃ or SnO₂, from the density at the nucleus by a straight line that is fitted to the measured shifts of 27 sites. How well it ranks similar crystals hasn't been tested.", "Spin–orbit coupling is left out, which can move the gradients at and beside Au and Sn. In our tests it moved some heavy elements' by next to nothing, and Bi's in Bi₂Se₃ by over half."], "structure": {"cell": {"a": 9.706, "b": 5.717, "c": 10.173}, "sites": [["Pd", "2a", 0, 0, 0], ["Au", "2b", 0.5, 0, 0.1662], ["Au", "2b", 0.5, 0, 0.6666], ["Au", "4c", 0.2483, 0, 0.8333], ["Au", "4c", 0.2528, 0, 0.3315], ["Au", "4d", 0, 0.2484, 0.2499], ["Au", "4e", 0.5, 0.2497, 0.9167], ["Au", "8f", 0.25, 0.2487, 0.0822], ["Sn", "2a", 0, 0, 0.4997]], "relaxed_in": "r²SCAN", "starting_structure": "a calculated one from the Alexandria database"}, "values": {"sites": {"Sn": {"isomer_shift_mm_per_s": 1.96, "quadrupole_splitting_mm_per_s": 0.58, "Vzz_1e21_V_per_m2": -6.77, "asymmetry": 0.51, "Vzz_axis": "along b (towards a neighbouring Pd)"}}}, "ground_state": {"method": "r²SCAN", "program": "dft", "energy_above_hull_meV_per_atom": 28, "magnetic_order": "none"}, "notes_on_the_results": {"notes": ["At Sn, a coarser mesh of k-points changes the quadrupole splitting by 0.03 mm/s.", "By Löwdin's projections, Sn's valence shell holds 1.60 s and 2.89 p electrons, of which the p orbital along the axis of Vzz holds 0.96 electrons, and the two across it 0.96 each on average. These counts move charge from anions to cations, so they compare only between sites with like neighbours, and to about 0.03 electron. In our tests an imbalance of under 0.2 electron followed the gradient poorly. In a few test crystals an s electron was worth about +3.6 mm/s of shift, and a p electron −0.4."]}, "run_times": {"this_property": ["r²SCAN single point with electric field gradients, 2 runs (16 atoms): 35 s (320 k-points) and 59 s (847 k-points) on 16 vCPUs (Intel Xeon).", "r²SCAN single point (16 atoms, 768 k-points): 1.7 min on 16 vCPUs (Intel Xeon).", "Together these used 53 vCPU-minutes."]}}